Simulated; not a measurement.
{"formula": "LiTlCoF6", "space_group": "P4_2nm", "property": "electric field gradients and quadrupole couplings", "method": {"name": "r²SCAN+U (U = 2.3 eV on Co)", "program": "dft", "known_error": "In our tests on 74 crystals, none a known magnet or with a U, 83 quadrupole couplings lay typically 10% from the measured ones, but small ones can be far off, and in four salts with nearly degenerate d orbitals Fe's Mössbauer splittings were mostly 1.6 to 3 times too large."}, "notes": ["The gradients are for atoms at rest. Vzz is the tensor's principal value of largest size. A coupling is the size of eQVzz/h, for the isotope's tabulated quadrupole moment Q (Stone, IAEA, INDC(NDS)-0833, 2021). A site's number counts its element's sites in the structure's order.", "Spin–orbit coupling is left out, which can move the gradients at and beside Tl. In our tests it moved some heavy elements' by next to nothing, and Bi's in Bi₂Se₃ by over half.", "We haven't compared a gradient at Tl with measurement, so the known error doesn't cover it.", "The gradients are those of the magnetic state, whose order, uneven filling of the orbitals or slight distortion can give a site a gradient or an asymmetry that the structure's symmetry forbids. Where it makes a site's atoms differ, the largest is given. An NQR line leaves out the hyperfine field of that order, which would split it.", "The remaining notes are on the crystal's structure and ground state.", "In our tests on five chlorides and bromides, the gap in r²SCAN with a U was up to 1.5 eV too narrow. We have tested no fluoride, whose gap may be several eV too narrow.", "r²SCAN+U can choose the wrong magnetic order, or give one to a crystal that really has none."], "caution": "Some of these results are doubtful; see the notes after them.", "values": {"sites": {"Li": {"Vzz_1e21_V_per_m2": -0.033, "asymmetry": 0.16, "isotope": "7Li", "quadrupole_coupling_size_MHz": 0.032, "highest_NQR_line_MHz": 0.016}, "Tl": {"Vzz_1e21_V_per_m2": 11.9, "asymmetry": 0.5}, "Co": {"Vzz_1e21_V_per_m2": -9.88, "asymmetry": 0.14, "Vzz_axis": "along c", "isotope": "59Co", "quadrupole_coupling_size_MHz": 100, "highest_NQR_line_MHz": 21.5}, "F1": {"Vzz_1e21_V_per_m2": 9.2, "asymmetry": 0.6}, "F2": {"Vzz_1e21_V_per_m2": -8.75, "asymmetry": 0.83}, "F3": {"Vzz_1e21_V_per_m2": 9.42, "asymmetry": 0.66}}}, "structure": {"cell": {"a": 4.819, "c": 9.719}, "sites": [["Li", "2a", 0, 0, 0], ["Tl", "2a", 0, 0, 0.3342], ["Co", "2a", 0, 0, 0.6676], ["F", "4c", 0.1829, 0.1829, 0.8346], ["F", "4c", 0.1993, 0.1993, 0.5098], ["F", "4c", 0.203, 0.203, 0.1609]], "relaxed_in": "r²SCAN+U (U = 2.3 eV on Co)", "starting_structure": "a calculated one from the Alexandria database"}, "ground_state": {"method": "r²SCAN+U", "program": "dft", "energy_above_hull_meV_per_atom": 25, "magnetic_order": "antiferromagnetic", "kind_of_order_is_decided_in_this_method": false}, "notes_on_the_results": {"notes": ["By Löwdin's projections, Co's d orbitals hold 7.17 electrons, and dxy + dx²−y² − (dxz + dyz)/2 − dz² is −0.32, with z along the axis of Vzz. These counts move charge from anions to cations, so they compare only between sites with like neighbours, and to about 0.03 electron. A positive imbalance makes Vzz more positive, but uneven p orbitals, which aren't counted, often outweigh it.", "Where the asymmetry is near 1, Vzz's sign and axis say little.", "The remaining notes are on the crystal's structure and ground state.", "The magnetic order is undecided, since the lowest states are too close to rank with confidence.", "The gap depends on the order: in r²SCAN+U and on the same k-points, another state, with a net moment of 3.0 μB per formula unit, has a gap that is 0.08 eV narrower.", "The electrons with a U may settle in several states, and this is the lowest that a search found in this cell."]}, "run_times": {"this_property": ["r²SCAN+U single point with electric field gradients (36 atoms, 96 k-points, spin-polarised): 1.9 min on 16 vCPUs (Intel Xeon).", "r²SCAN+U single point (36 atoms, 96 k-points, spin-polarised): 2.0 min on 16 vCPUs (Intel Xeon).", "Together these used 63 vCPU-minutes."]}}